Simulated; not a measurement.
{"material": "amorphous La₀.₇Ca₀.₃O₁.₃₅ on 4H-SiC", "family": "amorphous insulators on GaN and silicon carbide", "design": {"channel": "4H-SiC", "host": "La", "guest": "Ca", "share": 0.3, "nitrogen": 0}, "what": "one cell of amorphous La₀.₇Ca₀.₃O₁.₃₅", "formula": "Ca12La28O54", "method": "Quenched from the melt with the learned potential PET-MAD, which also gave the vibrations, and relaxed with its cell in r²SCAN (our DFT code). The gap with vibrations is from one snapshot, so its difference from the gap at rest is noisy. A gap is at Γ. It passes over one filled level for every 20 anions, and up to as many empty ones that are spread over fewer than ten atoms. The optical permittivity is from r²SCAN in VASP.", "check_against_measurements": {"summary": "Barriers for holes were compared with 18 photoemission values from three groups, mostly of simple oxides on GaN. A change of insulator within one group's values was 0.63 eV off, against 1.03 eV for predicting no change, but among the metal oxides alone it was hardly better than predicting no change. Barriers for electrons failed the same check (1.6 eV off, no better than no change), and oxynitrides, the interface's own dipole and the other properties are unchecked.", "properties": {"barrier for holes": {"bar": "missed, with an error in a change of 0.63 eV, where 0.5 was allowed and predicting no change gives 1.03", "least_change_taken_as_resolved": "0.65 eV"}}, "failed": {"barrier for electrons": "an error in a change of 1.63 eV, against a bar of 0.50 and 1.60 for predicting no change"}}, "known_limit": "Against 12 measured cases on GaN and SiC, ten of this method's conduction edges were within about 0.8 eV, as often high as low. MgO's was about 3 eV too low, and that of an oxide of Al and Ti 1.5 eV too high. So a change in the barrier for electrons between insulators was no better than predicting none.", "caveats": ["By our own rule, a cell is partly crystallised if its cations' strongest Bragg peak is over half a perfect crystal's. Glassy ones have 0.15 to 0.4 of it, and some lie between.", "The hybrid's gaps of these glasses can miss those of real films by about 2 eV either way. Silica's is 9.9 eV against a measured 8.9 (Afanas'ev and Stesmans, 2000), and MgO's barriers on GaN are 2.3 eV for holes and 0.1 for electrons, against a measured 1.2 and 2.8 (Supardan and colleagues, 2019)."], "quench_ps": 14.1, "partly_crystallised": false, "density_g_cm3": 4.814, "optical_permittivity_zz": 3.699, "gap_ev": {"r2scan": 2.941, "hse06": 3.887, "dielectric_dependent_pbe0": 4.785, "dielectric_dependent_pbe0_with_vibrations": 4.699}, "cations": {"Ca": {"anions_around": 5.0, "median_bond_angstrom": 2.325}, "La": {"anions_around": 5.679, "median_bond_angstrom": 2.422}}, "largest_force_left_ev_angstrom": 0.046, "structure_from_learned_potential": {"lattice_angstrom": [[12.15, 0.0, 0.0], [0.0, 12.15, 0.0], [0.0, 0.0, 12.15]], "sites_fractional": [["O", 0.4361, 0.3328, 0.9981], ["La", 0.091, 0.3724, 0.2499], ["La", 0.245, 0.4044, 0.6626], ["La", 0.3502, 0.0914, 0.6715], ["O", 0.5486, 0.8078, 0.9522], ["Ca", 0.6957, 0.0529, 0.9763], ["La", 0.4297, 0.6349, 0.9515], ["La", 0.4655, 0.6161, 0.6256], ["O", 0.2313, 0.2935, 0.1423], ["La", 0.725, 0.8959, 0.2721], ["O", 0.766, 0.4906, 0.1213], ["O", 0.0637, 0.9936, 0.9672], ["La", 0.8808, 0.3184, 0.0379], ["Ca", 0.389, 0.1361, 0.9572], ["La", 0.2435, 0.375, 0.9466], ["O", 0.567, 0.4541, 0.6652], ["O", 0.9622, 0.0158, 0.4439], ["O", 0.7592, 0.9006, 0.0675], ["O", 0.9072, 0.7974, 0.568], ["La", 0.4492, 0.9046, 0.1158], ["La", 0.3801, 0.396, 0.1946], ["O", 0.4016, 0.7327, 0.7717], ["O", 0.874, 0.6896, 0.0189], ["La", 0.0447, 0.1157, 0.826], ["O", 0.5246, 0.989, 0.2861], ["O", 0.1689, 0.7746, 0.3855], ["O", 0.3662, 0.4524, 0.5247], ["La", 0.0515, 0.1492, 0.5405], ["O", 0.3192, 0.7777, 0.0214], ["O", 0.3882, 0.6903, 0.4661], ["Ca", 0.8366, 0.9685, 0.5701], ["O", 0.9119, 0.5747, 0.7861], ["O", 0.3876, 0.9942, 0.8264], ["O", 0.379, 0.7792, 0.2499], ["O", 0.7363, 0.2117, 0.0974], ["La", 0.2132, 0.6051, 0.4447], ["La", 0.6214, 0.407, 0.0405], ["O", 0.9063, 0.1182, 0.6602], ["O", 0.5349, 0.0752, 0.0536], ["O", 0.0728, 0.337, 0.6051], ["O", 0.0044, 0.5159, 0.3637], ["La", 0.5028, 0.643, 0.3025], ["La", 0.0085, 0.7045, 0.6916], ["O", 0.6089, 0.5716, 0.4501], ["O", 0.5155, 0.3212, 0.3024], ["La", 0.5364, 0.8757, 0.7805], ["Ca", 0.1542, 0.1232, 0.0865], ["La", 0.9521, 0.8672, 0.0588], ["O", 0.362, 0.5029, 0.8003], ["O", 0.0051, 0.461, 0.1048], ["La", 0.9009, 0.123, 0.2849], ["Ca", 0.4901, 0.3684, 0.8086], ["La", 0.5498, 0.3735, 0.4941], ["O", 0.9203, 0.257, 0.8647], ["Ca", 0.5747, 0.0369, 0.4672], ["O", 0.6908, 0.8892, 0.4786], ["La", 0.7368, 0.7117, 0.5076], ["Ca", 0.9948, 0.8418, 0.3771], ["O", 0.9985, 0.2204, 0.1463], ["O", 0.677, 0.3419, 0.8605], ["La", 0.5872, 0.1586, 0.2183], ["O", 0.723, 0.092, 0.3349], ["Ca", 0.3422, 0.8607, 0.4135], ["La", 0.6909, 0.709, 0.0343], ["La", 0.7194, 0.5211, 0.7587], ["Ca", 0.9366, 0.4007, 0.4926], ["Ca", 0.9701, 0.3948, 0.7499], ["La", 0.0311, 0.5943, 0.9622], ["O", 0.1879, 0.1954, 0.9201], ["O", 0.6176, 0.7539, 0.205], ["O", 0.9939, 0.2624, 0.3857], ["O", 0.1629, 0.072, 0.675], ["Ca", 0.2385, 0.6397, 0.8013], ["O", 0.8329, 0.7399, 0.3338], ["O", 0.4195, 0.9732, 0.5462], ["La", 0.2293, 0.6901, 0.1667], ["O", 0.0981, 0.7527, 0.8534], ["O", 0.3491, 0.2683, 0.7508], ["O", 0.487, 0.5454, 0.1285], ["O", 0.2534, 0.516, 0.2739], ["Ca", 0.2358, 0.9053, 0.9206], ["O", 0.5993, 0.2025, 0.5714], ["O", 0.3004, 0.0141, 0.0636], ["O", 0.929, 0.9438, 0.2279], ["O", 0.6109, 0.5595, 0.9206], ["La", 0.7364, 0.2115, 0.7159], ["O", 0.6726, 0.0355, 0.7904], ["O", 0.2369, 0.564, 0.0094], ["La", 0.8982, 0.5991, 0.2202], ["O", 0.8157, 0.3894, 0.638], ["O", 0.0453, 0.7165, 0.1485], ["O", 0.6414, 0.6952, 0.6788], ["O", 0.1641, 0.6076, 0.6325], ["O", 0.123, 0.4639, 0.8288]]}, "structure_after_r2scan": {"lattice_angstrom": [[12.558, 0.273, 0.745], [0.273, 12.005, -0.237], [0.745, -0.237, 12.03]], "sites_fractional": [["O", 0.4309, 0.3308, 0.9733], ["La", 0.0695, 0.3762, 0.2444], ["La", 0.2418, 0.4197, 0.6358], ["La", 0.3322, 0.1026, 0.7044], ["O", 0.5488, 0.823, 0.9485], ["Ca", 0.6807, 0.0408, 0.9592], ["La", 0.4379, 0.6451, 0.9427], ["La", 0.4568, 0.6298, 0.6415], ["O", 0.2256, 0.2945, 0.1211], ["La", 0.726, 0.8948, 0.2642], ["O", 0.7339, 0.4477, 0.1257], ["O", 0.083, 0.9877, 0.9677], ["La", 0.8641, 0.2987, 0.0604], ["Ca", 0.3913, 0.1397, 0.9885], ["La", 0.2504, 0.3725, 0.9253], ["O", 0.5805, 0.4765, 0.6407], ["O", 0.9626, 0.9994, 0.4513], ["O", 0.7688, 0.9097, 0.0463], ["O", 0.8822, 0.7695, 0.5993], ["La", 0.4413, 0.8993, 0.13], ["La", 0.3604, 0.3924, 0.1923], ["O", 0.3735, 0.7583, 0.7943], ["O", 0.8639, 0.6784, 0.0623], ["La", 0.0498, 0.1068, 0.831], ["O", 0.5308, 0.9832, 0.3124], ["O", 0.1439, 0.7467, 0.3745], ["O", 0.394, 0.477, 0.5092], ["La", 0.0588, 0.1306, 0.5391], ["O", 0.3252, 0.777, 0.0417], ["O", 0.4405, 0.7151, 0.4753], ["Ca", 0.8379, 0.9538, 0.6034], ["O", 0.898, 0.5707, 0.7954], ["O", 0.4012, 0.0136, 0.8442], ["O", 0.3757, 0.7707, 0.2763], ["O", 0.7024, 0.2077, 0.0565], ["La", 0.2625, 0.6429, 0.4427], ["La", 0.6041, 0.3987, 0.0198], ["O", 0.9205, 0.1092, 0.6755], ["O", 0.525, 0.0653, 0.0706], ["O", 0.0856, 0.3338, 0.6016], ["O", 0.9362, 0.4886, 0.3541], ["La", 0.5188, 0.6352, 0.2849], ["La", 0.0063, 0.6885, 0.6987], ["O", 0.655, 0.5589, 0.3915], ["O", 0.5025, 0.3233, 0.286], ["La", 0.5405, 0.8932, 0.7596], ["Ca", 0.1496, 0.125, 0.079], ["La", 0.9608, 0.8626, 0.0472], ["O", 0.372, 0.5166, 0.7961], ["O", 0.9724, 0.4509, 0.1124], ["La", 0.9045, 0.1143, 0.3115], ["Ca", 0.4921, 0.3643, 0.7654], ["La", 0.569, 0.3918, 0.4667], ["O", 0.9394, 0.2636, 0.8834], ["Ca", 0.6005, 0.0593, 0.4892], ["O", 0.7035, 0.9031, 0.4946], ["La", 0.7319, 0.7172, 0.5095], ["Ca", 0.9852, 0.8226, 0.3467], ["O", 0.9887, 0.2098, 0.1597], ["O", 0.6597, 0.3487, 0.8297], ["La", 0.5888, 0.1559, 0.2179], ["O", 0.721, 0.1044, 0.3264], ["Ca", 0.4189, 0.8893, 0.4306], ["La", 0.7054, 0.7296, 0.9993], ["La", 0.7188, 0.5235, 0.7469], ["Ca", 0.9497, 0.3943, 0.5028], ["Ca", 0.9762, 0.392, 0.7616], ["La", 0.0228, 0.585, 0.9858], ["O", 0.2056, 0.1789, 0.8959], ["O", 0.6251, 0.7499, 0.1838], ["O", 0.0102, 0.2473, 0.3942], ["O", 0.1655, 0.059, 0.6665], ["Ca", 0.2276, 0.6434, 0.8193], ["O", 0.8202, 0.7461, 0.3327], ["O", 0.4554, 0.9865, 0.5885], ["La", 0.22, 0.6845, 0.1779], ["O", 0.0628, 0.7424, 0.8645], ["O", 0.3415, 0.2926, 0.721], ["O", 0.4567, 0.5419, 0.1261], ["O", 0.2309, 0.5061, 0.2927], ["Ca", 0.2663, 0.9053, 0.9311], ["O", 0.6168, 0.2312, 0.5752], ["O", 0.2972, 0.0148, 0.0856], ["O", 0.9134, 0.9416, 0.2251], ["O", 0.6198, 0.5702, 0.9217], ["La", 0.7444, 0.2152, 0.7046], ["O", 0.6876, 0.0227, 0.7636], ["O", 0.2158, 0.5589, 0.0114], ["La", 0.8253, 0.5686, 0.2361], ["O", 0.8328, 0.3788, 0.6507], ["O", 0.0556, 0.7349, 0.1405], ["O", 0.6192, 0.7098, 0.6858], ["O", 0.1912, 0.6221, 0.6301], ["O", 0.1289, 0.4699, 0.8141]]}, "run_times": ["r²SCAN and HSE06 on the channel's crystal in our DFT code (8 atoms): 8 s on 16 vCPUs (Intel Xeon).", "melt, quench and vibrations of the glass with PET-MAD, 6 runs (94 atoms): 1,163 to 2,725 s each on 4 vCPUs (AMD EPYC, Intel Xeon).", "r²SCAN relaxation of the glass in our DFT code, 6 runs (94 atoms): 136 to 873 s each on 16 vCPUs (AMD EPYC, Intel Xeon).", "levels of the glass in our DFT code, once with HSE06 and twice with dielectric-dependent PBE0, 6 runs (94 atoms): 455 to 808 s each on 16 vCPUs (AMD EPYC, Intel Xeon).", "melt and quench of the insulator on the channel with PET-MAD, 10 runs (267 atoms): 797 to 1,412 s each on 16 vCPUs (AMD EPYC, Intel Xeon).", "r²SCAN relaxation of the stack in our DFT code, 10 runs (363 atoms): 233 to 572 s each on 16 vCPUs (AMD EPYC, Intel Xeon)."]}